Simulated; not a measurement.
{"material": "amorphous Ga₀.₆Ca₀.₄O₁.₁₁N₀.₁₂ on GaN", "family": "amorphous insulators on GaN and silicon carbide", "design": {"channel": "GaN", "host": "Ga", "guest": "Ca", "share": 0.4, "nitrogen": 0.1}, "what": "one periodic stack of amorphous Ga₀.₆Ca₀.₄O₁.₁₁N₀.₁₂ and GaN(0001), with two interfaces", "formula": "Ca23Ga154H18N128O71", "method": "Quenched from the melt with the learned potential PET-MAD, and partly relaxed in r²SCAN with the channel's inner planes held. The barriers use this stack's line-up, HSE06 edges for the channel, and dielectric-dependent PBE0 edges for the vibrating glass. The channel is two mirrored halves, whose backs are capped with hydrogen and face each other across a gap.", "check_against_measurements": {"summary": "Barriers for holes were compared with 18 photoemission values from three groups, mostly of simple oxides on GaN. A change of insulator within one group's values was 0.63 eV off, against 1.03 eV for predicting no change, but among the metal oxides alone it was hardly better than predicting no change. Barriers for electrons failed the same check (1.6 eV off, no better than no change), and oxynitrides, the interface's own dipole and the other properties are unchecked.", "properties": {"barrier for holes": {"bar": "missed, with an error in a change of 0.63 eV, where 0.5 was allowed and predicting no change gives 1.03", "least_change_taken_as_resolved": "0.65 eV"}}, "failed": {"barrier for electrons": "an error in a change of 1.63 eV, against a bar of 0.50 and 1.60 for predicting no change"}}, "known_limit": "Against 12 measured cases on GaN and SiC, ten of this method's conduction edges were within about 0.8 eV, as often high as low. MgO's was about 3 eV too low, and that of an oxide of Al and Ti 1.5 eV too high. So a change in the barrier for electrons between insulators was no better than predicting none.", "caveats": ["By our own rule, a cell is partly crystallised if its cations' strongest Bragg peak is over half a perfect crystal's. Glassy ones have 0.15 to 0.4 of it, and some lie between.", "The hybrid's gaps of these glasses can miss those of real films by about 2 eV either way. Silica's is 9.9 eV against a measured 8.9 (Afanas'ev and Stesmans, 2000), and MgO's barriers on GaN are 2.3 eV for holes and 0.1 for electrons, against a measured 1.2 and 2.8 (Supardan and colleagues, 2019)."], "against_photoemission": "This very pair wasn't compared. In the check's Ga₂O₃ on GaN, the insulator's conduction edge over the channel's valence edge is 0.38 eV below one group's measured value, and the barrier for holes is within 0.1 eV of one group's measured value. Nitrogen moves the valence edge, and this design may miss by another amount.", "quench_ps": 13.8, "partly_crystallised": false, "strongest_bragg_peak_of_the_cations": 0.165, "barriers_ev": {"electrons": 0.42, "holes": 0.934}, "r2scan_gap_at_one_k_point_ev": 1.642, "largest_force_left_ev_angstrom": 0.084, "structure_from_learned_potential": {"lattice_angstrom": [[9.567, 5.524, 0.0], [-9.567, 5.524, 0.0], [0.0, 0.0, 49.251]], "sites_fractional": [["Ga", 0.9995, 0.4996, 0.5724], ["Ga", 0.1719, 0.8314, 0.5733], ["Ga", 0.0038, 0.9987, 0.5628], ["Ga", 0.1714, 0.3391, 0.5689], ["Ga", 0.3421, 0.669, 0.5701], ["Ga", 0.3356, 0.1669, 0.5711], ["Ga", 0.5018, 0.4997, 0.5712], ["Ga", 0.6685, 0.8338, 0.5624], ["Ga", 0.5059, 0.0061, 0.5704], ["Ga", 0.6636, 0.333, 0.5715], ["Ga", 0.833, 0.6712, 0.5682], ["Ga", 0.8336, 0.1745, 0.5705], ["N", 0.1699, 0.6653, 0.5583], ["N", 0.334, 0.9991, 0.5579], ["N", 0.1684, 0.1679, 0.5563], ["N", 0.3389, 0.5031, 0.556], ["N", 0.5045, 0.8387, 0.5557], ["N", 0.499, 0.3328, 0.5567], ["N", 0.6642, 0.6658, 0.555], ["N", 0.8367, 0.0036, 0.5573], ["N", 0.6685, 0.1694, 0.556], ["N", 0.8338, 0.5029, 0.5576], ["N", 0.0073, 0.8338, 0.5562], ["N", 0.0029, 0.3367, 0.5567], ["Ga", 0.1664, 0.6659, 0.5182], ["Ga", 0.3328, 0.9997, 0.518], ["Ga", 0.1696, 0.1692, 0.5164], ["Ga", 0.3348, 0.501, 0.5171], ["Ga", 0.498, 0.834, 0.5161], ["Ga", 0.5003, 0.3333, 0.5176], ["Ga", 0.6653, 0.6639, 0.5157], ["Ga", 0.8339, 0.0025, 0.5157], ["Ga", 0.6663, 0.1673, 0.5172], ["Ga", 0.8333, 0.4988, 0.5178], ["Ga", 0.0018, 0.8314, 0.5163], ["Ga", 0.0008, 0.3348, 0.5174], ["N", 0.0, 0.5, 0.504], ["N", 0.1667, 0.8333, 0.504], ["N", 0.0, 0.0, 0.504], ["N", 0.1667, 0.3333, 0.504], ["N", 0.3333, 0.6667, 0.504], ["N", 0.3333, 0.1667, 0.504], ["N", 0.5, 0.5, 0.504], ["N", 0.6667, 0.8333, 0.504], ["N", 0.5, 0.0, 0.504], ["N", 0.6667, 0.3333, 0.504], ["N", 0.8333, 0.6667, 0.504], ["N", 0.8333, 0.1667, 0.504], ["Ga", 0.0, 0.5, 0.4642], ["Ga", 0.1667, 0.8333, 0.4642], ["Ga", 0.0, 0.0, 0.4642], ["Ga", 0.1667, 0.3333, 0.4642], ["Ga", 0.3333, 0.6667, 0.4642], ["Ga", 0.3333, 0.1667, 0.4642], ["Ga", 0.5, 0.5, 0.4642], ["Ga", 0.6667, 0.8333, 0.4642], ["Ga", 0.5, 0.0, 0.4642], ["Ga", 0.6667, 0.3333, 0.4642], ["Ga", 0.8333, 0.6667, 0.4642], ["Ga", 0.8333, 0.1667, 0.4642], ["N", 0.1667, 0.6667, 0.4512], ["N", 0.3333, 1.0, 0.4512], ["N", 0.1667, 0.1667, 0.4512], ["N", 0.3333, 0.5, 0.4512], ["N", 0.5, 0.8333, 0.4512], ["N", 0.5, 0.3333, 0.4512], ["N", 0.6667, 0.6667, 0.4512], ["N", 0.8333, 1.0, 0.4512], ["N", 0.6667, 0.1667, 0.4512], ["N", 0.8333, 0.5, 0.4512], ["N", 0.0, 0.8333, 0.4512], ["N", 1.0, 0.3333, 0.4512], ["Ga", 0.1667, 0.6667, 0.4115], ["Ga", 0.3333, 1.0, 0.4115], ["Ga", 0.1667, 0.1667, 0.4115], ["Ga", 0.3333, 0.5, 0.4115], ["Ga", 0.5, 0.8333, 0.4115], ["Ga", 0.5, 0.3333, 0.4115], ["Ga", 0.6667, 0.6667, 0.4115], ["Ga", 0.8333, 1.0, 0.4115], ["Ga", 0.6667, 0.1667, 0.4115], ["Ga", 0.8333, 0.5, 0.4115], ["Ga", 0.0, 0.8333, 0.4115], ["Ga", 1.0, 0.3333, 0.4115], ["N", 0.0, 0.5, 0.3985], ["N", 0.1667, 0.8333, 0.3985], ["N", 0.0, 0.0, 0.3985], ["N", 0.1667, 0.3333, 0.3985], ["N", 0.3333, 0.6667, 0.3985], ["N", 0.3333, 0.1667, 0.3985], ["N", 0.5, 0.5, 0.3985], ["N", 0.6667, 0.8333, 0.3985], ["N", 0.5, 0.0, 0.3985], ["N", 0.6667, 0.3333, 0.3985], ["N", 0.8333, 0.6667, 0.3985], ["N", 0.8333, 0.1667, 0.3985], ["Ga", 0.0, 0.5, 0.3587], ["Ga", 0.1667, 0.8333, 0.3587], ["Ga", 0.0, 0.0, 0.3587], ["Ga", 0.1667, 0.3333, 0.3587], ["Ga", 0.3333, 0.6667, 0.3587], ["Ga", 0.3333, 0.1667, 0.3587], ["Ga", 0.5, 0.5, 0.3587], ["Ga", 0.6667, 0.8333, 0.3587], ["Ga", 0.5, 0.0, 0.3587], ["Ga", 0.6667, 0.3333, 0.3587], ["Ga", 0.8333, 0.6667, 0.3587], ["Ga", 0.8333, 0.1667, 0.3587], ["N", 0.1667, 0.6667, 0.3458], ["N", 0.3333, 1.0, 0.3458], ["N", 0.1667, 0.1667, 0.3458], ["N", 0.3333, 0.5, 0.3458], ["N", 0.5, 0.8333, 0.3458], ["N", 0.5, 0.3333, 0.3458], ["N", 0.6667, 0.6667, 0.3458], ["N", 0.8333, 1.0, 0.3458], ["N", 0.6667, 0.1667, 0.3458], ["N", 0.8333, 0.5, 0.3458], ["N", 0.0, 0.8333, 0.3458], ["N", 1.0, 0.3333, 0.3458], ["H", 0.3333, 1.0, 0.325], ["H", 0.1667, 0.1667, 0.325], ["H", 0.3333, 0.5, 0.325], ["H", 0.5, 0.8333, 0.325], ["H", 0.6667, 0.6667, 0.325], ["H", 0.6667, 0.1667, 0.325], ["H", 0.8333, 0.5, 0.325], ["H", 0.0, 0.8333, 0.325], ["H", 1.0, 0.3333, 0.325], ["Ga", 0.0017, 0.5003, 0.9991], ["Ga", 0.1682, 0.8324, 0.9972], ["Ga", 0.9977, 0.9959, 0.0013], ["Ga", 0.169, 0.3319, 0.0003], ["Ga", 0.3338, 0.6641, 0.0009], ["Ga", 0.3283, 0.1615, 0.0003], ["Ga", 0.5057, 0.4954, 0.0003], ["Ga", 0.667, 0.8331, 0.999], ["Ga", 0.4977, 0.9964, 0.9982], ["Ga", 0.6668, 0.3302, 0.0069], ["Ga", 0.8308, 0.6658, 0.9974], ["Ga", 0.8394, 0.1672, 0.9991], ["N", 0.1669, 0.6654, 0.0131], ["N", 0.3337, 0.9974, 0.0125], ["N", 0.1642, 0.1636, 0.0137], ["N", 0.3381, 0.4976, 0.0127], ["N", 0.5018, 0.8341, 0.0126], ["N", 0.4974, 0.3257, 0.0141], ["N", 0.668, 0.6664, 0.0127], ["N", 0.8324, 0.9984, 0.0135], ["N", 0.6659, 0.1618, 0.0123], ["N", 0.8324, 0.5004, 0.0125], ["N", 0.9993, 0.828, 0.0122], ["N", 0.0036, 0.3359, 0.013], ["Ga", 0.1668, 0.6671, 0.0523], ["Ga", 0.333, 0.9988, 0.0521], ["Ga", 0.166, 0.1663, 0.053], ["Ga", 0.3338, 0.4998, 0.0525], ["Ga", 0.5007, 0.8336, 0.0523], ["Ga", 0.498, 0.3323, 0.0537], ["Ga", 0.6676, 0.6674, 0.0522], ["Ga", 0.8331, 0.9996, 0.0526], ["Ga", 0.6663, 0.1636, 0.0529], ["Ga", 0.8355, 0.5026, 0.053], ["Ga", 0.0005, 0.8323, 0.0519], ["Ga", 0.0007, 0.334, 0.0524], ["N", 0.0, 0.5, 0.0657], ["N", 0.1667, 0.8333, 0.0657], ["N", 0.0, 0.0, 0.0657], ["N", 0.1667, 0.3333, 0.0657], ["N", 0.3333, 0.6667, 0.0657], ["N", 0.3333, 0.1667, 0.0657], ["N", 0.5, 0.5, 0.0657], ["N", 0.6667, 0.8333, 0.0657], ["N", 0.5, 0.0, 0.0657], ["N", 0.6667, 0.3333, 0.0657], ["N", 0.8333, 0.6667, 0.0657], ["N", 0.8333, 0.1667, 0.0657], ["Ga", 0.0, 0.5, 0.1055], ["Ga", 0.1667, 0.8333, 0.1055], ["Ga", 0.0, 0.0, 0.1055], ["Ga", 0.1667, 0.3333, 0.1055], ["Ga", 0.3333, 0.6667, 0.1055], ["Ga", 0.3333, 0.1667, 0.1055], ["Ga", 0.5, 0.5, 0.1055], ["Ga", 0.6667, 0.8333, 0.1055], ["Ga", 0.5, 0.0, 0.1055], ["Ga", 0.6667, 0.3333, 0.1055], ["Ga", 0.8333, 0.6667, 0.1055], ["Ga", 0.8333, 0.1667, 0.1055], ["N", 0.1667, 0.6667, 0.1185], ["N", 0.3333, 1.0, 0.1185], ["N", 0.1667, 0.1667, 0.1185], ["N", 0.3333, 0.5, 0.1185], ["N", 0.5, 0.8333, 0.1185], ["N", 0.5, 0.3333, 0.1185], ["N", 0.6667, 0.6667, 0.1185], ["N", 0.8333, 1.0, 0.1185], ["N", 0.6667, 0.1667, 0.1185], ["N", 0.8333, 0.5, 0.1185], ["N", 0.0, 0.8333, 0.1185], ["N", 1.0, 0.3333, 0.1185], ["Ga", 0.1667, 0.6667, 0.1582], ["Ga", 0.3333, 1.0, 0.1582], ["Ga", 0.1667, 0.1667, 0.1582], ["Ga", 0.3333, 0.5, 0.1582], ["Ga", 0.5, 0.8333, 0.1582], ["Ga", 0.5, 0.3333, 0.1582], ["Ga", 0.6667, 0.6667, 0.1582], ["Ga", 0.8333, 1.0, 0.1582], ["Ga", 0.6667, 0.1667, 0.1582], ["Ga", 0.8333, 0.5, 0.1582], ["Ga", 0.0, 0.8333, 0.1582], ["Ga", 1.0, 0.3333, 0.1582], ["N", 0.0, 0.5, 0.1712], ["N", 0.1667, 0.8333, 0.1712], ["N", 0.0, 0.0, 0.1712], ["N", 0.1667, 0.3333, 0.1712], ["N", 0.3333, 0.6667, 0.1712], ["N", 0.3333, 0.1667, 0.1712], ["N", 0.5, 0.5, 0.1712], ["N", 0.6667, 0.8333, 0.1712], ["N", 0.5, 0.0, 0.1712], ["N", 0.6667, 0.3333, 0.1712], ["N", 0.8333, 0.6667, 0.1712], ["N", 0.8333, 0.1667, 0.1712], ["Ga", 0.0, 0.5, 0.2109], ["Ga", 0.1667, 0.8333, 0.2109], ["Ga", 0.0, 0.0, 0.2109], ["Ga", 0.1667, 0.3333, 0.2109], ["Ga", 0.3333, 0.6667, 0.2109], ["Ga", 0.3333, 0.1667, 0.2109], ["Ga", 0.5, 0.5, 0.2109], ["Ga", 0.6667, 0.8333, 0.2109], ["Ga", 0.5, 0.0, 0.2109], ["Ga", 0.6667, 0.3333, 0.2109], ["Ga", 0.8333, 0.6667, 0.2109], ["Ga", 0.8333, 0.1667, 0.2109], ["N", 0.1667, 0.6667, 0.2239], ["N", 0.3333, 1.0, 0.2239], ["N", 0.1667, 0.1667, 0.2239], ["N", 0.3333, 0.5, 0.2239], ["N", 0.5, 0.8333, 0.2239], ["N", 0.5, 0.3333, 0.2239], ["N", 0.6667, 0.6667, 0.2239], ["N", 0.8333, 1.0, 0.2239], ["N", 0.6667, 0.1667, 0.2239], ["N", 0.8333, 0.5, 0.2239], ["N", 0.0, 0.8333, 0.2239], ["N", 1.0, 0.3333, 0.2239], ["H", 0.3333, 1.0, 0.2446], ["H", 0.1667, 0.1667, 0.2446], ["H", 0.3333, 0.5, 0.2446], ["H", 0.5, 0.8333, 0.2446], ["H", 0.6667, 0.6667, 0.2446], ["H", 0.6667, 0.1667, 0.2446], ["H", 0.8333, 0.5, 0.2446], ["H", 0.0, 0.8333, 0.2446], ["H", 1.0, 0.3333, 0.2446], ["N", 0.1398, 0.3255, 0.798], ["O", 0.131, 0.2187, 0.7002], ["O", 0.857, 0.2277, 0.909], ["O", 0.6843, 0.8438, 0.9616], ["Ga", 0.8665, 0.3889, 0.7384], ["Ca", 0.4547, 0.1538, 0.9345], ["Ca", 0.3907, 0.527, 0.9404], ["Ca", 0.0186, 0.2405, 0.6331], ["O", 0.8953, 0.0529, 0.8102], ["O", 0.3234, 0.1711, 0.6081], ["O", 0.1847, 0.0111, 0.7412], ["Ga", 0.9845, 0.6079, 0.8755], ["Ga", 0.7393, 0.9278, 0.8279], ["O", 0.4021, 0.8395, 0.655], ["O", 0.4446, 0.5505, 0.7804], ["Ga", 0.3815, 0.9365, 0.8916], ["Ga", 0.8094, 0.8759, 0.6591], ["Ca", 0.0257, 0.3581, 0.9385], ["O", 0.3091, 0.1595, 0.9633], ["O", 0.8496, 0.1816, 0.9632], ["O", 0.9371, 0.4349, 0.8089], ["O", 0.6432, 0.1433, 0.7724], ["O", 0.3017, 0.3027, 0.7471], ["N", 0.6625, 0.1985, 0.8341], ["O", 0.7731, 0.9081, 0.6938], ["Ga", 0.5089, 0.8527, 0.6255], ["O", 0.8263, 0.734, 0.6021], ["O", 0.6664, 0.3591, 0.928], ["O", 0.4838, 0.3416, 0.8564], ["Ga", 0.327, 0.8098, 0.948], ["Ca", 0.6971, 0.0294, 0.9367], ["O", 0.4204, 0.6316, 0.8588], ["N", 0.8214, 0.4208, 0.8697], ["O", 0.5816, 0.9031, 0.8092], ["O", 0.2326, 0.4631, 0.9056], ["O", 0.8073, 0.4562, 0.6528], ["Ga", 0.2864, 0.9922, 0.7136], ["O", 0.1628, 0.8163, 0.6103], ["O", 0.6084, 0.465, 0.7137], ["Ga", 0.6675, 0.5247, 0.9385], ["O", 0.8578, 0.2592, 0.6599], ["Ga", 0.1418, 0.1478, 0.7345], ["Ca", 0.6157, 0.4508, 0.6684], ["O", 0.2948, 0.0268, 0.9016], ["N", 0.3135, 0.3098, 0.6586], ["O", 0.2388, 0.0126, 0.6786], ["Ga", 0.8649, 0.7146, 0.8285], ["Ga", 0.8495, 0.5241, 0.7924], ["O", 0.4251, 0.9424, 0.8561], ["O", 0.1547, 0.147, 0.8502], ["N", 0.8341, 0.672, 0.9572], ["O", 0.1814, 0.3256, 0.9627], ["O", 0.6729, 0.8448, 0.6308], ["Ga", 0.3509, 0.3444, 0.6211], ["O", 0.3648, 0.564, 0.6991], ["Ga", 0.6607, 0.6684, 0.6214], ["O", 0.9885, 0.5074, 0.962], ["Ca", 0.339, 0.1309, 0.8318], ["O", 0.9874, 0.0377, 0.6551], ["O", 0.9455, 0.0445, 0.7399], ["O", 0.7565, 0.6888, 0.6552], ["O", 0.9595, 0.7192, 0.7975], ["O", 0.5261, 0.4679, 0.9645], ["Ga", 0.2523, 0.4117, 0.6798], ["O", 0.9829, 0.4924, 0.61], ["Ga", 0.1052, 0.4721, 0.7885], ["O", 0.6561, 0.3136, 0.6078], ["Ga", 0.8409, 0.8656, 0.7244], ["Ca", 0.3316, 0.7523, 0.8285], ["Ca", 0.8904, 0.1658, 0.7711], ["O", 0.07, 0.6663, 0.6674], ["Ca", 0.649, 0.7386, 0.882], ["O", 0.5791, 0.571, 0.9123], ["N", 0.1731, 0.8237, 0.959], ["O", 0.9162, 0.7423, 0.7174], ["Ca", 0.2041, 0.6382, 0.6335], ["Ga", 0.6541, 0.3674, 0.8481], ["O", 0.123, 0.4447, 0.6628], ["Ga", 0.5554, 0.0611, 0.8042], ["Ga", 0.8367, 0.843, 0.9462], ["O", 0.3442, 0.669, 0.9637], ["N", 0.77, 0.4624, 0.7584], ["O", 0.9974, 0.9952, 0.9632], ["Ga", 0.1532, 0.1543, 0.9488], ["O", 0.0095, 0.3882, 0.7566], ["O", 0.9823, 0.2662, 0.8519], ["O", 0.4888, 0.9877, 0.9594], ["Ca", 0.338, 0.0001, 0.6337], ["Ca", 0.5558, 0.7755, 0.771], ["O", 0.1316, 0.1549, 0.9123], ["O", 0.9568, 0.7494, 0.8604], ["Ga", 0.8695, 0.3282, 0.8405], ["Ca", 0.182, 0.8324, 0.7725], ["Ca", 0.4005, 0.7784, 0.6981], ["O", 0.8423, 0.8942, 0.9103], ["O", 0.3641, 0.9801, 0.8014], ["Ca", 0.941, 0.1147, 0.8863], ["O", 0.5431, 0.8846, 0.7348], ["Ca", 0.4626, 0.5225, 0.7324], ["Ca", 0.511, 0.2676, 0.7585], ["O", 0.4686, 0.1068, 0.7236], ["O", 0.8408, 0.1904, 0.6068], ["Ga", 0.0607, 0.2005, 0.8267], ["O", 0.7798, 0.2028, 0.726], ["Ga", 0.6157, 0.063, 0.8622], ["N", 0.5183, 0.5014, 0.6094], ["O", 0.1969, 0.347, 0.6054], ["Ga", 0.2846, 0.6126, 0.8839], ["O", 0.7179, 0.972, 0.8636], ["O", 0.5094, 0.9968, 0.6072], ["O", 0.7198, 0.752, 0.8326], ["Ga", 0.6011, 0.0677, 0.7369], ["Ca", 0.0626, 0.9072, 0.8983], ["Ga", 0.0474, 0.698, 0.7027], ["O", 0.1588, 0.6398, 0.8637], ["Ca", 0.2948, 0.3142, 0.8828], ["Ga", 0.7509, 0.3063, 0.9023], ["O", 0.946, 0.5004, 0.7082], ["Ca", 0.513, 0.5201, 0.824], ["Ga", 0.3075, 0.3597, 0.7831], ["O", 0.4157, 0.2948, 0.799], ["Ga", 0.0051, 0.6695, 0.9471], ["Ga", 0.7572, 0.588, 0.7343], ["Ga", 0.9541, 0.4516, 0.6716], ["O", 0.2188, 0.8003, 0.7197], ["Ga", 0.8047, 0.3241, 0.6255], ["Ca", 0.9413, 0.6721, 0.6319], ["O", 0.7279, 0.5137, 0.8215], ["O", 0.7031, 0.7225, 0.7452], ["O", 0.3693, 0.7859, 0.9103], ["O", 0.0109, 0.6779, 0.9098], ["O", 0.2172, 0.6594, 0.7891], ["O", 0.5848, 0.1037, 0.8981], ["Ca", 0.8901, 0.1463, 0.695], ["O", 0.3863, 0.6914, 0.6062], ["Ga", 0.1721, 0.1298, 0.6705]]}, "structure_after_r2scan": {"lattice_angstrom": [[9.567, 5.524, 0.0], [-9.567, 5.524, 0.0], [0.0, 0.0, 49.251]], "sites_fractional": [["Ga", 0.9973, 0.4984, 0.5725], ["Ga", 0.1692, 0.8298, 0.5732], ["Ga", 0.0031, 0.9988, 0.5634], ["Ga", 0.1695, 0.3381, 0.5692], ["Ga", 0.3402, 0.668, 0.5701], ["Ga", 0.3343, 0.1658, 0.5712], ["Ga", 0.4997, 0.4984, 0.5713], ["Ga", 0.6673, 0.8332, 0.563], ["Ga", 0.5042, 0.005, 0.5707], ["Ga", 0.6622, 0.3321, 0.5713], ["Ga", 0.8309, 0.6706, 0.5683], ["Ga", 0.8319, 0.1733, 0.5704], ["N", 0.1679, 0.6641, 0.5583], ["N", 0.3324, 0.998, 0.558], ["N", 0.1678, 0.1677, 0.5564], ["N", 0.3369, 0.5021, 0.5562], ["N", 0.5032, 0.8381, 0.5559], ["N", 0.4977, 0.3321, 0.5568], ["N", 0.6626, 0.665, 0.5551], ["N", 0.8357, 0.0032, 0.5573], ["N", 0.6667, 0.1682, 0.5561], ["N", 0.8326, 0.5025, 0.5577], ["N", 0.005, 0.8331, 0.5564], ["N", 0.0012, 0.3359, 0.5569], ["Ga", 0.1661, 0.6657, 0.5184], ["Ga", 0.3328, 0.9996, 0.5182], ["Ga", 0.1695, 0.1691, 0.5166], ["Ga", 0.3346, 0.5008, 0.5172], ["Ga", 0.4981, 0.834, 0.5164], ["Ga", 0.5001, 0.3331, 0.5177], ["Ga", 0.6651, 0.664, 0.5159], ["Ga", 0.8338, 0.0025, 0.516], ["Ga", 0.666, 0.1671, 0.5173], ["Ga", 0.8332, 0.4989, 0.5179], ["Ga", 0.0017, 0.8316, 0.5165], ["Ga", 0.0007, 0.3349, 0.5175], ["N", 0.0, 0.5, 0.504], ["N", 0.1667, 0.8333, 0.504], ["N", 0.0, 0.0, 0.504], ["N", 0.1667, 0.3333, 0.504], ["N", 0.3333, 0.6667, 0.504], ["N", 0.3333, 0.1667, 0.504], ["N", 0.5, 0.5, 0.504], ["N", 0.6667, 0.8333, 0.504], ["N", 0.5, 0.0, 0.504], ["N", 0.6667, 0.3333, 0.504], ["N", 0.8333, 0.6667, 0.504], ["N", 0.8333, 0.1667, 0.504], ["Ga", 0.0, 0.5, 0.4642], ["Ga", 0.1667, 0.8333, 0.4642], ["Ga", 0.0, 0.0, 0.4642], ["Ga", 0.1667, 0.3333, 0.4642], ["Ga", 0.3333, 0.6667, 0.4642], ["Ga", 0.3333, 0.1667, 0.4642], ["Ga", 0.5, 0.5, 0.4642], ["Ga", 0.6667, 0.8333, 0.4642], ["Ga", 0.5, 0.0, 0.4642], ["Ga", 0.6667, 0.3333, 0.4642], ["Ga", 0.8333, 0.6667, 0.4642], ["Ga", 0.8333, 0.1667, 0.4642], ["N", 0.1667, 0.6667, 0.4512], ["N", 0.3333, 1.0, 0.4512], ["N", 0.1667, 0.1667, 0.4512], ["N", 0.3333, 0.5, 0.4512], ["N", 0.5, 0.8333, 0.4512], ["N", 0.5, 0.3333, 0.4512], ["N", 0.6667, 0.6667, 0.4512], ["N", 0.8333, 1.0, 0.4512], ["N", 0.6667, 0.1667, 0.4512], ["N", 0.8333, 0.5, 0.4512], ["N", 0.0, 0.8333, 0.4512], ["N", 1.0, 0.3333, 0.4512], ["Ga", 0.1667, 0.6667, 0.4115], ["Ga", 0.3333, 1.0, 0.4115], ["Ga", 0.1667, 0.1667, 0.4115], ["Ga", 0.3333, 0.5, 0.4115], ["Ga", 0.5, 0.8333, 0.4115], ["Ga", 0.5, 0.3333, 0.4115], ["Ga", 0.6667, 0.6667, 0.4115], ["Ga", 0.8333, 1.0, 0.4115], ["Ga", 0.6667, 0.1667, 0.4115], ["Ga", 0.8333, 0.5, 0.4115], ["Ga", 0.0, 0.8333, 0.4115], ["Ga", 1.0, 0.3333, 0.4115], ["N", 0.0, 0.5, 0.3985], ["N", 0.1667, 0.8333, 0.3985], ["N", 0.0, 0.0, 0.3985], ["N", 0.1667, 0.3333, 0.3985], ["N", 0.3333, 0.6667, 0.3985], ["N", 0.3333, 0.1667, 0.3985], ["N", 0.5, 0.5, 0.3985], ["N", 0.6667, 0.8333, 0.3985], ["N", 0.5, 0.0, 0.3985], ["N", 0.6667, 0.3333, 0.3985], ["N", 0.8333, 0.6667, 0.3985], ["N", 0.8333, 0.1667, 0.3985], ["Ga", 0.0, 0.5, 0.3587], ["Ga", 0.1667, 0.8333, 0.3587], ["Ga", 0.0, 0.0, 0.3587], ["Ga", 0.1667, 0.3333, 0.3587], ["Ga", 0.3333, 0.6667, 0.3587], ["Ga", 0.3333, 0.1667, 0.3587], ["Ga", 0.5, 0.5, 0.3587], ["Ga", 0.6667, 0.8333, 0.3587], ["Ga", 0.5, 0.0, 0.3587], ["Ga", 0.6667, 0.3333, 0.3587], ["Ga", 0.8333, 0.6667, 0.3587], ["Ga", 0.8333, 0.1667, 0.3587], ["N", 0.1667, 0.6667, 0.3458], ["N", 0.3333, 1.0, 0.3458], ["N", 0.1667, 0.1667, 0.3458], ["N", 0.3333, 0.5, 0.3458], ["N", 0.5, 0.8333, 0.3458], ["N", 0.5, 0.3333, 0.3458], ["N", 0.6667, 0.6667, 0.3458], ["N", 0.8333, 1.0, 0.3458], ["N", 0.6667, 0.1667, 0.3458], ["N", 0.8333, 0.5, 0.3458], ["N", 0.0, 0.8333, 0.3458], ["N", 1.0, 0.3333, 0.3458], ["H", 0.3333, 1.0, 0.325], ["H", 0.1667, 0.1667, 0.325], ["H", 0.3333, 0.5, 0.325], ["H", 0.5, 0.8333, 0.325], ["H", 0.6667, 0.6667, 0.325], ["H", 0.6667, 0.1667, 0.325], ["H", 0.8333, 0.5, 0.325], ["H", 0.0, 0.8333, 0.325], ["H", 1.0, 0.3333, 0.325], ["Ga", 0.0011, 0.5023, 0.999], ["Ga", 0.1669, 0.8337, 0.9974], ["Ga", 0.9966, 0.997, 0.0015], ["Ga", 0.168, 0.3336, 0.0005], ["Ga", 0.3329, 0.6658, 0.0009], ["Ga", 0.3272, 0.1632, 0.0003], ["Ga", 0.5048, 0.497, 0.0005], ["Ga", 0.6657, 0.8347, 0.9994], ["Ga", 0.4966, 0.9977, 0.9984], ["Ga", 0.6665, 0.3321, 0.0066], ["Ga", 0.8297, 0.6677, 0.9976], ["Ga", 0.8384, 0.1683, 0.9991], ["N", 0.1663, 0.6668, 0.0132], ["N", 0.3328, 0.9992, 0.0125], ["N", 0.1632, 0.165, 0.0137], ["N", 0.3374, 0.4994, 0.0127], ["N", 0.5006, 0.8355, 0.0128], ["N", 0.4969, 0.3271, 0.014], ["N", 0.667, 0.668, 0.0128], ["N", 0.8319, 0.9998, 0.0136], ["N", 0.6654, 0.1635, 0.0123], ["N", 0.8322, 0.5022, 0.0125], ["N", 0.9985, 0.8297, 0.0124], ["N", 0.0026, 0.3375, 0.0129], ["Ga", 0.1667, 0.6672, 0.0523], ["Ga", 0.3329, 0.9991, 0.052], ["Ga", 0.1659, 0.1664, 0.053], ["Ga", 0.3337, 0.5001, 0.0525], ["Ga", 0.5005, 0.8338, 0.0524], ["Ga", 0.4979, 0.3323, 0.0536], ["Ga", 0.6675, 0.6677, 0.0523], ["Ga", 0.833, 0.9998, 0.0526], ["Ga", 0.6662, 0.1639, 0.0528], ["Ga", 0.8354, 0.5028, 0.0529], ["Ga", 0.0003, 0.8325, 0.052], ["Ga", 0.0007, 0.3343, 0.0523], ["N", 0.0, 0.5, 0.0657], ["N", 0.1667, 0.8333, 0.0657], ["N", 0.0, 0.0, 0.0657], ["N", 0.1667, 0.3333, 0.0657], ["N", 0.3333, 0.6667, 0.0657], ["N", 0.3333, 0.1667, 0.0657], ["N", 0.5, 0.5, 0.0657], ["N", 0.6667, 0.8333, 0.0657], ["N", 0.5, 0.0, 0.0657], ["N", 0.6667, 0.3333, 0.0657], ["N", 0.8333, 0.6667, 0.0657], ["N", 0.8333, 0.1667, 0.0657], ["Ga", 0.0, 0.5, 0.1055], ["Ga", 0.1667, 0.8333, 0.1055], ["Ga", 0.0, 0.0, 0.1055], ["Ga", 0.1667, 0.3333, 0.1055], ["Ga", 0.3333, 0.6667, 0.1055], ["Ga", 0.3333, 0.1667, 0.1055], ["Ga", 0.5, 0.5, 0.1055], ["Ga", 0.6667, 0.8333, 0.1055], ["Ga", 0.5, 0.0, 0.1055], ["Ga", 0.6667, 0.3333, 0.1055], ["Ga", 0.8333, 0.6667, 0.1055], ["Ga", 0.8333, 0.1667, 0.1055], ["N", 0.1667, 0.6667, 0.1185], ["N", 0.3333, 1.0, 0.1185], ["N", 0.1667, 0.1667, 0.1185], ["N", 0.3333, 0.5, 0.1185], ["N", 0.5, 0.8333, 0.1185], ["N", 0.5, 0.3333, 0.1185], ["N", 0.6667, 0.6667, 0.1185], ["N", 0.8333, 1.0, 0.1185], ["N", 0.6667, 0.1667, 0.1185], ["N", 0.8333, 0.5, 0.1185], ["N", 0.0, 0.8333, 0.1185], ["N", 1.0, 0.3333, 0.1185], ["Ga", 0.1667, 0.6667, 0.1582], ["Ga", 0.3333, 1.0, 0.1582], ["Ga", 0.1667, 0.1667, 0.1582], ["Ga", 0.3333, 0.5, 0.1582], ["Ga", 0.5, 0.8333, 0.1582], ["Ga", 0.5, 0.3333, 0.1582], ["Ga", 0.6667, 0.6667, 0.1582], ["Ga", 0.8333, 1.0, 0.1582], ["Ga", 0.6667, 0.1667, 0.1582], ["Ga", 0.8333, 0.5, 0.1582], ["Ga", 0.0, 0.8333, 0.1582], ["Ga", 1.0, 0.3333, 0.1582], ["N", 0.0, 0.5, 0.1712], ["N", 0.1667, 0.8333, 0.1712], ["N", 0.0, 0.0, 0.1712], ["N", 0.1667, 0.3333, 0.1712], ["N", 0.3333, 0.6667, 0.1712], ["N", 0.3333, 0.1667, 0.1712], ["N", 0.5, 0.5, 0.1712], ["N", 0.6667, 0.8333, 0.1712], ["N", 0.5, 0.0, 0.1712], ["N", 0.6667, 0.3333, 0.1712], ["N", 0.8333, 0.6667, 0.1712], ["N", 0.8333, 0.1667, 0.1712], ["Ga", 0.0, 0.5, 0.2109], ["Ga", 0.1667, 0.8333, 0.2109], ["Ga", 0.0, 0.0, 0.2109], ["Ga", 0.1667, 0.3333, 0.2109], ["Ga", 0.3333, 0.6667, 0.2109], ["Ga", 0.3333, 0.1667, 0.2109], ["Ga", 0.5, 0.5, 0.2109], ["Ga", 0.6667, 0.8333, 0.2109], ["Ga", 0.5, 0.0, 0.2109], ["Ga", 0.6667, 0.3333, 0.2109], ["Ga", 0.8333, 0.6667, 0.2109], ["Ga", 0.8333, 0.1667, 0.2109], ["N", 0.1667, 0.6667, 0.2239], ["N", 0.3333, 1.0, 0.2239], ["N", 0.1667, 0.1667, 0.2239], ["N", 0.3333, 0.5, 0.2239], ["N", 0.5, 0.8333, 0.2239], ["N", 0.5, 0.3333, 0.2239], ["N", 0.6667, 0.6667, 0.2239], ["N", 0.8333, 1.0, 0.2239], ["N", 0.6667, 0.1667, 0.2239], ["N", 0.8333, 0.5, 0.2239], ["N", 0.0, 0.8333, 0.2239], ["N", 1.0, 0.3333, 0.2239], ["H", 0.3333, 1.0, 0.2446], ["H", 0.1667, 0.1667, 0.2446], ["H", 0.3333, 0.5, 0.2446], ["H", 0.5, 0.8333, 0.2446], ["H", 0.6667, 0.6667, 0.2446], ["H", 0.6667, 0.1667, 0.2446], ["H", 0.8333, 0.5, 0.2446], ["H", 0.0, 0.8333, 0.2446], ["H", 1.0, 0.3333, 0.2446], ["N", 0.1331, 0.326, 0.7988], ["O", 0.1227, 0.215, 0.7001], ["O", 0.8507, 0.2302, 0.909], ["O", 0.6805, 0.8462, 0.962], ["Ga", 0.8595, 0.3874, 0.739], ["Ca", 0.4544, 0.1587, 0.9353], ["Ca", 0.3857, 0.5271, 0.9406], ["Ca", 0.0116, 0.2351, 0.6334], ["O", 0.8856, 0.0524, 0.8109], ["O", 0.3199, 0.1673, 0.6083], ["O", 0.1764, 0.0097, 0.7415], ["Ga", 0.976, 0.611, 0.8759], ["Ga", 0.7287, 0.929, 0.8287], ["O", 0.3944, 0.8336, 0.6551], ["O", 0.4373, 0.5512, 0.7809], ["Ga", 0.3724, 0.9428, 0.8923], ["Ga", 0.8041, 0.8719, 0.6593], ["Ca", 0.0211, 0.3571, 0.9384], ["O", 0.3055, 0.1609, 0.9633], ["O", 0.8457, 0.1815, 0.9632], ["O", 0.9274, 0.4331, 0.8093], ["O", 0.6335, 0.1424, 0.773], ["O", 0.2928, 0.3028, 0.7475], ["N", 0.6526, 0.2005, 0.8346], ["O", 0.7692, 0.9058, 0.694], ["Ga", 0.5031, 0.8491, 0.6258], ["O", 0.8209, 0.7294, 0.6025], ["O", 0.6651, 0.3637, 0.9289], ["O", 0.4754, 0.3448, 0.8567], ["Ga", 0.3241, 0.8124, 0.9484], ["Ca", 0.6924, 0.0299, 0.9366], ["O", 0.4154, 0.6409, 0.8594], ["N", 0.8136, 0.4235, 0.8701], ["O", 0.5718, 0.9045, 0.8099], ["O", 0.2293, 0.4662, 0.9058], ["O", 0.7993, 0.4508, 0.6532], ["Ga", 0.2775, 0.9886, 0.7141], ["O", 0.1559, 0.8105, 0.6102], ["O", 0.5982, 0.462, 0.715], ["Ga", 0.6649, 0.5287, 0.939], ["O", 0.8485, 0.2524, 0.6601], ["Ga", 0.1348, 0.1471, 0.7346], ["Ca", 0.6108, 0.4494, 0.6696], ["O", 0.2889, 0.037, 0.902], ["N", 0.3087, 0.3063, 0.659], ["O", 0.2319, 0.0086, 0.679], ["Ga", 0.8557, 0.7162, 0.8288], ["Ga", 0.842, 0.5248, 0.7929], ["O", 0.4144, 0.9481, 0.8566], ["O", 0.1438, 0.145, 0.851], ["N", 0.8312, 0.6752, 0.9576], ["O", 0.1785, 0.3276, 0.9629], ["O", 0.6673, 0.8409, 0.6311], ["Ga", 0.3458, 0.3401, 0.6215], ["O", 0.3553, 0.5611, 0.699], ["Ga", 0.6551, 0.664, 0.6218], ["O", 0.9872, 0.5095, 0.9619], ["Ca", 0.3304, 0.1321, 0.8322], ["O", 0.9827, 0.0311, 0.6545], ["O", 0.9382, 0.0445, 0.7402], ["O", 0.7494, 0.6837, 0.6557], ["O", 0.9513, 0.7203, 0.7978], ["O", 0.5219, 0.4684, 0.9646], ["Ga", 0.244, 0.4061, 0.6801], ["O", 0.9783, 0.4886, 0.6102], ["Ga", 0.0964, 0.4715, 0.7893], ["O", 0.6534, 0.3136, 0.6075], ["Ga", 0.8367, 0.8646, 0.7248], ["Ca", 0.3222, 0.7551, 0.8292], ["Ca", 0.8833, 0.1662, 0.7716], ["O", 0.0637, 0.6602, 0.6675], ["Ca", 0.6414, 0.7408, 0.8826], ["O", 0.5756, 0.5741, 0.9128], ["N", 0.1699, 0.8257, 0.9591], ["O", 0.9079, 0.7385, 0.7172], ["Ca", 0.1982, 0.6318, 0.6337], ["Ga", 0.6455, 0.3693, 0.8484], ["O", 0.1137, 0.4371, 0.663], ["Ga", 0.5459, 0.0623, 0.8049], ["Ga", 0.8323, 0.8451, 0.9466], ["O", 0.3424, 0.6715, 0.9638], ["N", 0.7652, 0.4631, 0.7589], ["O", 0.9942, 0.996, 0.9634], ["Ga", 0.1488, 0.1557, 0.9492], ["O", 0.0038, 0.3888, 0.7571], ["O", 0.9714, 0.2653, 0.8521], ["O", 0.4862, 0.9898, 0.9597], ["Ca", 0.3283, 0.9921, 0.6339], ["Ca", 0.5542, 0.7772, 0.7718], ["O", 0.1202, 0.1568, 0.913], ["O", 0.9491, 0.7525, 0.8605], ["Ga", 0.86, 0.3294, 0.841], ["Ca", 0.1731, 0.8325, 0.7734], ["Ca", 0.3911, 0.7754, 0.6984], ["O", 0.8346, 0.8968, 0.9108], ["O", 0.3546, 0.9808, 0.802], ["Ca", 0.9315, 0.1148, 0.8864], ["O", 0.5347, 0.882, 0.7354], ["Ca", 0.4528, 0.5234, 0.7328], ["Ca", 0.5058, 0.271, 0.7583], ["O", 0.4597, 0.1043, 0.7244], ["O", 0.835, 0.1866, 0.6068], ["Ga", 0.0514, 0.2, 0.8272], ["O", 0.772, 0.2002, 0.727], ["Ga", 0.6057, 0.0654, 0.8628], ["N", 0.5119, 0.4984, 0.6096], ["O", 0.1907, 0.3421, 0.6057], ["Ga", 0.2782, 0.6166, 0.8844], ["O", 0.7073, 0.9736, 0.8643], ["O", 0.5026, 0.993, 0.6075], ["O", 0.7106, 0.7537, 0.8331], ["Ga", 0.5921, 0.0653, 0.7377], ["Ca", 0.0555, 0.9117, 0.8984], ["Ga", 0.0392, 0.6931, 0.7027], ["O", 0.1503, 0.6416, 0.8645], ["Ca", 0.2858, 0.3091, 0.8837], ["Ga", 0.7458, 0.3101, 0.9027], ["O", 0.9377, 0.4957, 0.7083], ["Ca", 0.504, 0.5226, 0.8247], ["Ga", 0.3, 0.3599, 0.7835], ["O", 0.4093, 0.2959, 0.7993], ["Ga", 0.0014, 0.672, 0.9473], ["Ga", 0.7496, 0.5869, 0.7349], ["Ga", 0.9459, 0.4456, 0.6719], ["O", 0.2101, 0.7968, 0.7199], ["Ga", 0.7981, 0.319, 0.6256], ["Ca", 0.9351, 0.6652, 0.6319], ["O", 0.7199, 0.5158, 0.822], ["O", 0.6978, 0.7227, 0.7456], ["O", 0.3604, 0.7903, 0.9104], ["O", 0.0016, 0.6827, 0.9101], ["O", 0.2074, 0.6592, 0.79], ["O", 0.5772, 0.1062, 0.8988], ["Ca", 0.8809, 0.1427, 0.6959], ["O", 0.3808, 0.6891, 0.6063], ["Ga", 0.1659, 0.126, 0.6704]]}, "definitions": "The barrier for holes is the channel's valence edge less the insulator's, and that for electrons is the insulator's conduction edge less the channel's. By our own rule, the glass's valence edge passes over one filled level for every 20 anions, which in oxides usually puts it 0.2 to 0.7 eV under the highest, and with nitrogen can put it further. Its conduction edge passes over up to as many empty levels that are spread over fewer than ten atoms.", "run_times": ["r²SCAN and HSE06 on the channel's crystal (4 atoms): 11 s on 16 vCPUs (Intel Xeon).", "melt, quench and vibrations of the glass with PET-MAD, 6 runs (123 atoms): 1,200 to 4,309 s each on 4 vCPUs (AMD EPYC, Intel Xeon).", "r²SCAN relaxation of the glass in the DFT code, 6 runs (123 atoms): 210 to 453 s each on 16 vCPUs (AMD EPYC, Intel Xeon).", "levels of the glass in the DFT code, once with HSE06 and twice with dielectric-dependent PBE0, 6 runs (123 atoms): 663 to 2,049 s each on 16 vCPUs (Intel Xeon).", "melt and quench of the insulator on the channel with PET-MAD, 10 runs (304 atoms): 701 to 2,039 s each on 16 vCPUs (AMD EPYC, Intel Xeon).", "r²SCAN relaxation of the stack in the DFT code, 10 runs (394 atoms): 457 to 940 s each on 16 vCPUs (Intel Xeon)."]}